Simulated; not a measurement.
{"formula": "MnRhTeO6", "space_group": "P-31c", "property": "band gap", "method": {"name": "HSE06, without phonons or spin–orbit coupling", "program": "The DFT code, with its own PAW data", "known_error": "In our tests on 44 magnetic insulators of 3d metals, HSE06 missed the measured gap, mostly an edge of absorption, by 0.7 eV on average, and was usually too wide."}, "notes": ["HSE06 with spin–orbit coupling isn't set up here for magnets.", "Spin–orbit coupling, which is left out, may change this gap.", "An atomic sphere holds only a third to three quarters of a 4d or 5d ion's spin.", "The remaining notes are on the crystal's structure and ground state.", "The magnetic orders were compared without spin–orbit coupling, which is strong on Rh, and can change which is lowest.", "r²SCAN+U can choose the wrong magnetic order, or give one to a crystal that really has none."], "caution": "Some of these results are doubtful; see the notes after them.", "structure": {"cell": {"a": 5.114, "c": 9.011}, "sites": [["Mn", "2b", 0, 0, 0], ["Rh", "2c", "1/3", "2/3", 0.25], ["Te", "2d", "2/3", "1/3", 0.25], ["O", "12i", 0.0075, 0.3564, 0.6321]], "relaxed_in": "r²SCAN+U (U = 1.7 eV on Mn)", "starting_structure": "a calculated one from the Alexandria database"}, "values": {"band_gap_eV": 0.35, "gap_type": null, "least_direct_gap_eV": null, "band_gap_with_spin_orbit_eV": null, "sizes_of_the_largest_moments_within_atomic_spheres_μB": {"Mn": 4.33, "Rh": 0.44}}, "ground_state": {"method": "r²SCAN+U", "program": "dft", "energy_above_hull_meV_per_atom": 33, "band_gap_eV": 0.0, "band_gap_with_spin_orbit_eV": 0.0, "magnetic_order": "ferrimagnetic"}, "notes_on_the_results": {"notes": ["By itself the majority spin has a gap of 0.35 eV, and the minority spin one of 4.00.", "The band edges were sought over the whole zone, but the least direct gap wasn't.", "HSE06's state is the lowest that the DFT code found in a search among other orbitals, spin states and valences, in the ground state's cell and magnetic order.", "It lies 0.8 meV per atom below the state that HSE06 reaches without a search, which has no gap.", "So the result hangs on a very small difference in energy.", "Its electrons have less symmetry than the structure, which wasn't relaxed in that state.", "A distortion would probably widen the gap.", "The search can miss a lower state, and doesn't try orders of the charges or orbitals that need a larger cell.", "The gap is from a k-mesh of 75 points, and changes by under 1% on one of 196.", "HSE06 can hold up moments and open a false gap in a compound of a 4d or 5d metal that is really a metal, as many ruthenates and molybdates are.", "The remaining notes are on the crystal's structure and ground state.", "The crystal comes out as a metal with its U, which suits insulators: a U favours moments, and an order of charges or orbitals that would open a gap can be missed."]}, "run_times": {"this_property": ["HSE06 single point (18 atoms, 75 k-points, spin-polarised): 3.0 min on 16 vCPUs (Intel Xeon).", "HSE06 search for a lower state of the electrons (18 atoms, 75 k-points, spin-polarised): 47 min on 16 vCPUs (Intel Xeon).", "HSE06 single point with a search for the band edges (18 atoms, 75 k-points, spin-polarised): 96 s on 16 vCPUs (Intel Xeon).", "HSE06 single point with a search for the band edges, on a denser k-mesh (18 atoms, 196 k-points, spin-polarised): 5.7 min on 16 vCPUs (Intel Xeon).", "Together these used 15 vCPU-hours."]}}